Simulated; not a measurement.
{"formula": "Ag2TiTeO6", "space_group": "R3", "property": "surface energy and band edges", "of": {"face": "(0 0 0 1)", "terminations": ["Ag, with 3 O at 1.20 Å beneath it as cut", "Ag, with 3 O at 1.30 Å beneath it as cut"]}, "method": {"name": "r²SCAN on a slab", "program": "dft"}, "notes": ["The cut breaks 25.2 Ag–O (2.60 to 2.67 Å) bonds per nm², for the two new faces together.", "The slab's two sides differ, so its energy and stress are their means, and any pair of numbers is in the order of the terminations.", "The slab is bare and stoichiometric. A learned potential (PET-OMat) chose its cut.", "The values leave out spin–orbit coupling.", "The remaining notes are on the crystal's structure and ground state.", "r²SCAN puts Cu's and Ag's filled d levels too high, so such a compound's gap is typically 0.8 to 1.5 eV too narrow, and can close."], "caution": "Some of these results are doubtful; see the notes after them.", "structure": {"cell": {"a": 5.242, "c": 16.591}, "sites": [["Ag", "3a", 0, 0, 0], ["Ag", "3a", 0, 0, 0.2821], ["Ti", "3a", 0, 0, 0.4805], ["Te", "3a", 0, 0, 0.7997], ["O", "9b", 0.0032, 0.3928, 0.0721], ["O", "9b", 0.0587, 0.7119, 0.5368]], "relaxed_in": "r²SCAN", "starting_structure": "a calculated one, made by putting other elements into a structure from the Materials Project or the Crystallography Open Database and relaxing it with the learned potential PET-OMat", "slab": {"atoms": 40, "thickness_A": 22.1, "surface_cell": {"a": 5.24, "b": 5.24, "gamma": 120.0}}}, "values": {"mean_surface_energy_J_per_m2": null, "ionisation_energy_eV": null, "electron_affinity_eV": null}, "ground_state": {"method": "r²SCAN", "program": "dft", "energy_above_hull_meV_per_atom": 0, "magnetic_order": "none"}, "notes_on_the_results": {"notes": ["As cut, the slab seems to have an electric field inside, from a polar cut or from charge that passes between its sides, and it wasn't relaxed. Another termination of this face needn't have one. Such a field tilts a slab's levels, and makes its energy depend on its thickness. So its figures are unreliable, and none is given as a value."], "on_the_method": {"known_error": "None applies, since it gives no value."}}, "run_times": {"this_property": ["The learned potential PET-OMat, first guess at the structure, which DFT may not use (10 atoms): 13 s on 4 vCPUs (AMD EPYC).", "The learned potential PET-OMat, screening and relaxations of candidate slabs (at most 128 atoms, 13 faces): 6.3 min on 16 vCPUs (AMD EPYC).", "r²SCAN single point, 2 runs: 12 s (10 atoms, 80 k-points) and 29 s (40 atoms, 16 k-points, cell with vacuum) on 4 vCPUs (AMD EPYC).", "r²SCAN single point with band energies, 2 runs (10 atoms, bands at 1 k-point): 8 s (4×4×4 k-mesh) and 9 s (100 k-points) on 4 vCPUs.", "HSE06 single point with band energies (10 atoms, 100 k-points, bands at 1 k-point): 27 s on 16 vCPUs (AMD EPYC).", "Together these used 1.9 vCPU-hours."]}}